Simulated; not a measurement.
{"formula": "AgMgZnF6", "space_group": "C2/c", "property": "band gap", "method": {"name": "HSE06, without phonons or spin–orbit coupling", "program": "dft", "known_error": "We have no test on such magnets, and in our tests on 44 magnetic insulators of 3d metals HSE06 missed the measured gap by 0.7 eV on average."}, "notes": ["Whether the gap is direct is judged in the zone of the magnetic cell, which is twice as large as the crystal's primitive cell and folds its bands.", "The remaining notes are on the crystal's structure and ground state.", "r²SCAN can choose the wrong magnetic order, or give one to a crystal that really has none."], "caution": "The crystal's structure or ground state is in some doubt; see the notes after the results.", "structure": {"cell": {"a": 5.16, "b": 9.247, "c": 9.407, "beta": 91.7}, "sites": [["Ag", "4a", 0, 0, 0], ["Mg", "4e", 0, 0.3504, 0.25], ["Zn", "4e", 0, 0.6827, 0.25], ["F", "8f", 0.1575, 0.4879, 0.8629], ["F", "8f", 0.1826, 0.1537, 0.869], ["F", "8f", 0.1876, 0.2019, 0.3577]], "relaxed_in": "r²SCAN", "starting_structure": "a calculated one from the Alexandria database"}, "values": {"band_gap_eV": 2.74, "gap_type": "indirect", "least_direct_gap_eV": 2.79, "sizes_of_the_largest_moments_within_atomic_spheres_μB": {"Ag": 0.66}}, "ground_state": {"method": "r²SCAN", "program": "dft", "energy_above_hull_meV_per_atom": 47, "band_gap_eV": 0.91, "magnetic_order": "antiferromagnetic"}, "notes_on_the_results": {"notes": ["The remaining notes are on the crystal's structure and ground state.", "The crystal's relaxation began in space group P-31c with 18 atoms in the primitive cell, and didn't keep that symmetry.", "Against the structure on which the magnetic orders were first compared, the lowest one's relaxation strains the crystal by up to 2.2% and shifts atoms by up to 0.24 Å."]}, "run_times": {"this_property": ["HSE06 single point with band energies (36 atoms, 16 k-points, bands at 4 k-points, spin-polarised): 69 s on 16 vCPUs (AMD EPYC)."]}}